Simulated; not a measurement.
{"formula": "B2TeO5", "space_group": "C2/c", "property": "one free layer's structure and bands, and the energy to peel it off the crystal", "method": {"name": "r²SCAN+rVV10, with HSE06 for the gap that is marked so", "program": "dft", "known_error": "In our tests its exfoliation energies lay within the wide scatter of measurements for three crystals and 35% under the one measurement for a fourth, the gaps of 11 monolayers were on average a fifth narrower than tunnelling spectra give on a substrate (which itself narrows them), and the ionisation energies of three dichalcogenides were within 0.15 eV of the usual values on a substrate, so that with the narrow gaps their affinities came out 0.4 to 0.6 eV too large, while wide-gap BN's ionisation energy was 1.5 eV too small. Those tests were all without HSE06."}, "notes": ["Energies are for each Å² that the layer has in the crystal.", "X lies along the layer's a, and Y along its b.", "The layer's other figures leave out spin–orbit coupling.", "The shortest contact between the crystal's layers is O–O.", "The layer was relaxed with about 14 Å of vacuum between its images, keeping its symmetry, and wasn't tested for distortions or unstable vibrations. Its cell is converged to about 0.3% by its stress, with any steps made between relaxations in fixed cells.", "The space group and the ground state are the bulk crystal's, as are the sizes of the errors in the later notes, though their warnings about the method hold for the layer too.", "The remaining notes are on the crystal's structure and ground state.", "The gap in r²SCAN+rVV10 is typically 20 to 30% too narrow, by our tests."], "caution": "Some of these results are doubtful; see the notes after them.", "values": {"exfoliation_energy_meV_per_Å2": 16.2, "exfoliation_energy_meV_per_atom": 46, "layer_band_gap_eV": 4.52, "layer_gap_is_direct": null, "layer_least_direct_gap_eV": 4.55, "layer_least_direct_gap_at": "a point 0.6 of the way from Γ to X", "layer_band_gap_hse06_eV": 5.48, "layer_band_gap_with_spin_orbit_eV": 4.48, "layer_ionisation_energy_eV": 7.73, "layer_electron_affinity_eV": 3.2, "layer_magnetic_order": "none", "layer_thickness_between_outermost_nuclei_Å": 3.67, "layer_strain_when_freed_percent": {"least": -5.0, "greatest": -4.2}, "layer_spacing_in_the_crystal_Å": 4.61, "shortest_contact_between_layers_Å": 2.83}, "structure": {"free_layer": {"layer_group_in_its_standard_setting": "p2_1/b11", "cell": {"a": 8.64, "b": 9.521, "gamma": 90.0}, "columns": ["element", "x", "y", "height_Å"], "atoms": [["B", 0.2012, 0.4645, -1.285], ["B", 0.7013, 0.0355, -1.285], ["B", 0.0494, 0.6623, -0.59], ["B", 0.5494, 0.8377, -0.59], ["B", 0.4506, 0.1623, 0.59], ["B", 0.9506, 0.3377, 0.59], ["B", 0.2988, 0.9645, 1.285], ["B", 0.7987, 0.5355, 1.285], ["Te", 0.1504, 0.1556, -0.846], ["Te", 0.6504, 0.3444, -0.846], ["Te", 0.3496, 0.6556, 0.846], ["Te", 0.8496, 0.8444, 0.846], ["O", 0.1729, 0.3363, -1.836], ["O", 0.6729, 0.1637, -1.836], ["O", 0.088, 0.5669, -1.527], ["O", 0.588, 0.9332, -1.527], ["O", 0.414, 0.7623, -0.705], ["O", 0.914, 0.7377, -0.705], ["O", 0.3681, 0.1847, -0.567], ["O", 0.8681, 0.3153, -0.567], ["O", 0.3257, 0.4925, -0.489], ["O", 0.8257, 0.0075, -0.489], ["O", 0.1743, 0.9925, 0.489], ["O", 0.6743, 0.5075, 0.489], ["O", 0.1319, 0.6847, 0.567], ["O", 0.6319, 0.8153, 0.567], ["O", 0.086, 0.2623, 0.705], ["O", 0.586, 0.2377, 0.705], ["O", 0.412, 0.0668, 1.527], ["O", 0.912, 0.4332, 1.527], ["O", 0.3271, 0.8362, 1.836], ["O", 0.8271, 0.6638, 1.836]], "relaxed_in": "r²SCAN+rVV10"}, "bulk_crystal": {"cell": {"a": 9.459, "b": 10.021, "c": 9.018, "beta": 102.92}, "sites": [["B", "8f", 0.1142, 0.2142, 0.1539], ["B", "8f", 0.17, 0.4152, 0.0294], ["Te", "8f", 0.1856, 0.0879, 0.6384], ["O", "8f", 0.0771, 0.0857, 0.115], ["O", "8f", 0.0911, 0.3027, 0.0299], ["O", "8f", 0.1502, 0.4887, 0.8969], ["O", "8f", 0.1735, 0.2564, 0.2972], ["O", "8f", 0.2235, 0.0407, 0.8509]], "relaxed_in": "r²SCAN+rVV10", "starting_structure": "a calculated one from the Alexandria database"}}, "ground_state": {"method": "r²SCAN+rVV10", "program": "dft", "energy_above_hull_meV_per_atom": 90, "magnetic_order": "none"}, "notes_on_the_results": {"notes": ["The layer's gap comes out indirect, with its valence top at Γ and its conduction bottom at a point 0.7 of the way from Γ to X, but by under 0.1 eV, too little for the method to settle.", "In HSE06, by the DFT code, at the same positions and without spin–orbit coupling, the layer's gap is 5.48 eV, direct or nearly so. The crystal's gap in HSE06 is 4.99 eV.", "In the DFT code's r²SCAN+rVV10, the layer's gap is 4.48 eV with spin–orbit coupling and 4.52 eV without."]}, "run_times": {"this_property": ["r²SCAN+rVV10 single point, 15 runs (32 atoms): from 8 s to 15 s (both of those: 54 k-points) on 16 vCPUs (AMD EPYC), summing to 2.7 min.", "r²SCAN+rVV10 single point (32 atoms, 4 k-points, cell with vacuum): 22 s on 4 vCPUs (AMD EPYC).", "r²SCAN+rVV10 relaxation in a fixed cell, 7 runs (32 atoms, 9 k-points, cell with vacuum): from 15 s to 27 s (both of those: 8 steps) on 16 vCPUs (AMD EPYC), summing to 2.6 min.", "r²SCAN+rVV10 single point with band energies, 4 runs (32 atoms, cell with vacuum): from 15 s (9 k-points, bands at 21 k-points) to 35 s (8 k-points, bands at 33 k-points) on 16 vCPUs (AMD EPYC), summing to 1.8 min.", "HSE06 single point with band energies (32 atoms, 4 k-points, bands at 3 k-points, cell with vacuum): 41 s on 32 vCPUs (AMD EPYC).", "HSE06 single point with band energies (32 atoms, 16 k-points, bands at 3 k-points): 17 s on 16 vCPUs (AMD EPYC).", "r²SCAN+rVV10+SOC single point with band energies (32 atoms, 4 k-points, bands at 13 k-points, cell with vacuum): 40 s on 16 vCPUs (AMD EPYC).", "Together these used 2.5 vCPU-hours."]}}